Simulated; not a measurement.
{"molecule": "AsH2(CF3)", "what": "The cross section and rate for the ionisation of (trifluoromethyl)arsine by electrons, with its polarisability, in the gas", "formula": "CH2AsF3", "ligands": {"CF3": "trifluoromethyl"}, "about": "Each species is calculated as one molecule in vacuum, in its lowest form found. Molecules are chosen to fill series, and some have never been made.", "series": ["The ions of MH2(CF3), in the gas", "The ions of AsH2X, in the gas", "The ions of AsHₙ(CF3), in the gas", "The ions of AsH₃₋ₙ(CF3)ₙ, in the gas"], "method": {"structure": "The lowest form found of the neutral, a singlet, from starts that the learned potential OrbMol-v2 proposed. It was relaxed in ωB97X-D3(BJ), in PySCF.", "cross_section": "The binary-encounter-Bethe (BEB) model of Kim and Rudd (Phys. Rev. A 50, 3954), a formula with no fitted constant, on the binding and kinetic energies of Hartree–Fock orbitals from PySCF 2.15.1. Those are in def2-TZVP. The level with the largest share (94%) of the orbital that ωB97X-D3(BJ)'s ion lacks is moved to ωB97M-V's vertical ionisation energy, as is any that lies above that, and the others keep Hartree–Fock's energies, which are often too deep. The rates depend strongly on those levels, so they're rougher than the peak. It's the total over all the ions that a collision gives, but leaves out excitation followed by autoionisation. Orbitals of like energies are listed together. Atoms beyond Ne have that basis uncontracted, and SBKJC core potentials, after Huo and Kim (Chem. Phys. Lett. 319, 576). Ionisation from those cores is left out.", "on_G₀W₀'s_levels": "The same sum, on ωB97X-D3(BJ)'s orbitals in that basis, with their binding energies from PySCF's G₀W₀ (density-fitted, by analytic continuation), and with no level moved. Each estimates a band of the photoelectron spectrum, without spin–orbit coupling, though beyond about 20 eV a real band often breaks up into satellites. Levels that DFT puts deeper than 40 eV only keep DFT's energies, and are marked so. A level's make-up is Löwdin's, in the free atoms' orbitals.", "dipole_and_polarisability": "ωB97M-V without its VV10 term, in PySCF, with all electrons in x2c-TZVPPall and diffuse functions. The polarisability is the electronic part alone, from the dipole in small static fields."}, "checks_against_measurements": ["On 13 measured peak cross sections of main-group molecules (etchants, CO2 and halides of Si, Ga, Ge and Sn), BEB on Hartree–Fock's levels is off by a mean of 1.54 Å² (20.6%), and it misses the limits that were set beforehand (20% in values, 50% in their differences, and 85% of those with the right sign). Its mean signed error is -9.8%, and its largest is 3.71 Å². Its differences between related molecules are 38% off, and 10 of the 11 that are clearly not zero have the right sign. On those 13, BEB on G₀W₀'s levels is off by 22.7%, and misses the limits too. On 7 more (alcohols, oxides of nitrogen and C2H2), which are too few to judge, the two are off by 12.5% and 20.6%, or 16.1% and 19.5% with a rough value for SiMe4.", "The rates, and the cross sections away from the peak, aren't checked.", "On 240 measured photoelectron bands up to 20 eV, of 50 small closed-shell molecules with no metal (matched in order), G₀W₀ is off by a mean of 0.24 eV (1.6%) and at most 1.0 eV, which passes the limit of 3% that was set beforehand. On 58 measured first bands of closed shells, many with heavy atoms, G₀W₀ is off by a mean of 0.15 eV (1.3%) and at most 0.5 eV, which passes the limit of 3% that was set beforehand. Radicals' aren't checked.", "On 16 measured polarisabilities (of hydrides, halides, three metallocenes and OsO4), ωB97M-V is off by a mean of 0.31 Å³ (3.6%), which passes the limit of 6% that was set beforehand, as do its trends. It had no case like this one, so this counts as unchecked."], "vertical_ionisation_energy_eV": {"ωB97M-V": 10.85, "PBE0-D3(BJ)": 10.78, "r²SCAN-D4": 10.69, "B2GP-PLYP-D3(BJ)": 10.87, "CCSD(T)": 10.93}, "Hartree–Fock_orbitals_[binding_eV,kinetic_eV,electrons]": [[11.2, 19.5, 2, "moved to the ionisation energy"], [13.7, 46.1, 2], [14.3, 16.7, 2], [17.6, 94.5, 2], [18.1, 90.6, 4], [19.3, 84.7, 4], [20.7, 54.8, 2], [22.2, 75.5, 4], [24.1, 40.7, 2], [26.8, 63.9, 2], [44.4, 105.3, 4], [46.9, 91.6, 2], [313.0, 436.5, 2], [716.6, 1013.4, 6]], "BEB_cross_section_Å²": {"12 eV": 0.163, "15 eV": 0.7, "20 eV": 1.95, "30 eV": 4.47, "50 eV": 6.99, "70 eV": 7.86, "100 eV": 8.06, "200 eV": 6.95, "500 eV": 4.39, "1000 eV": 2.75}, "its_peak": {"eV": 93, "Å²": 8.07}, "BEB_rate_coefficient_for_Maxwellian_electrons_m³_per_s": {"kT = 2 eV": {"value": 1e-16, "with_the_methods'_highest_and_lowest_ionisation_energies": [1e-16, 1.1e-16]}, "kT = 3 eV": {"value": 9.8e-16, "with_the_methods'_highest_and_lowest_ionisation_energies": [9.6e-16, 1e-15]}, "kT = 5 eV": {"value": 7.3e-15, "with_the_methods'_highest_and_lowest_ionisation_energies": [7.2e-15, 7.6e-15]}, "kT = 10 eV": {"value": 4.4e-14, "with_the_methods'_highest_and_lowest_ionisation_energies": [4.4e-14, 4.5e-14]}}, "on_G₀W₀'s_levels": {"G₀W₀_levels_[binding_eV,kinetic_eV,electrons,make-up]": [[11.0, 24.5, 2, "65% As 4p"], [12.8, 50.0, 2, "35% F 2p, 30% As 4p"], [13.7, 21.6, 2, "50% H 1s, 40% As 4p"], [15.2, 96.4, 2, "100% F 2p"], [15.9, 88.7, 4, "95% F 2p"], [16.9, 85.0, 4, "99% F 2p"], [18.5, 54.3, 2, "54% F 2p"], [20.1, 77.1, 4, "75% F 2p"], [21.7, 49.9, 2, "38% F 2p, 26% As 4s"], [23.6, 52.5, 2, "28% F 2p, 23% As 4s"], [38.2, 105.7, 4, "82% F 2s"], [40.7, 89.9, 2, "69% F 2s, 20% C 2s"], [286.5, 436.0, 2, "100% C 1s", "DFT's"], [674.8, 1012.8, 6, "100% F 1s", "DFT's"]], "BEB_cross_section_Å²": {"12 eV": 0.129, "15 eV": 0.719, "20 eV": 2.28, "30 eV": 5.21, "50 eV": 8.0, "70 eV": 8.94, "100 eV": 9.14, "200 eV": 7.85, "500 eV": 4.94, "1000 eV": 3.09}, "its_peak": {"eV": 92, "Å²": 9.16}, "BEB_rate_coefficient_for_Maxwellian_electrons_m³_per_s": {"kT = 2 eV": 1.1e-16, "kT = 3 eV": 1.1e-15, "kT = 5 eV": 8.3e-15, "kT = 10 eV": 5.1e-14}, "agreement": "Its first level, at 10.95 eV, is 1% above ωB97M-V's vertical ionisation energy. Its peak is 13% above that on Hartree–Fock's levels, and its rate at kT = 3 eV is 8% above theirs."}, "in_ωB97M-V": {"dipole_moment_D": 2.07, "mean_polarisability_Å³": 7.19}, "atoms_in_ωB97X-D3(BJ)_Å": "As 0.000 0.000 0.000; H 0.194 -1.501 0.061; H -1.163 -0.111 -0.964; F -2.176 -0.949 1.546; C -1.213 -0.013 1.589; F -0.503 -0.225 2.714; F -1.825 1.181 1.718", "run_times": ["ωB97X-D3(BJ) relaxations of a neutral species, with its vibrations, and its single points in four functionals and with spin–orbit coupling, and its ions at that structure, its Hartree–Fock orbitals and its dipole in small fields, in PySCF (7 atoms): 366 s on 4 vCPUs (AMD EPYC).", "ωB97X-D3(BJ) single points of a neutral and its cation, with the neutral's Hartree–Fock orbitals and G0W0 levels, in PySCF (7 atoms): 53 s on 4 vCPUs (AMD EPYC)."]}